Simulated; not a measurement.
{"formula": "CaGeSe2", "space_group": "Pm", "property": "spontaneous polarisation and its reversal", "method": {"name": "r²SCAN+rVV10, by the Berry phase along a path from a relaxed non-polar structure, at 0 K", "program": "The DFT code, with our own scripts for that structure, the path, the branch and the barrier", "known_error": "In our tests on 22 ferroelectric phases, the polarisation at 0 K was typically 28% from the one measured at finite temperature and usually too high, by half or more in all five with barriers under 5 meV per atom. At worst it was 6.6 times the measured one in SrBi₂Ta₂O₉ and 3.5 times in Sn₂P₂S₆, or 1.9 and 2.3 times other published values, which we took up only after seeing those misses. No measurement tests the barrier or the field."}, "notes": ["The polarisation is the change from the reference, a non-polar structure halfway to the reversed crystal, on the one branch that the Berry phase follows over 5 points of a path from there to the crystal, which are interpolated and not relaxed. It is the charge that this route carries, and one that moves other atoms, or turns whole molecules, can give another size or the opposite sign.", "The components add as vectors along the cell's oblique axes, and so aren't projections.", "The reference was relaxed with its symmetry held, and is given with its own axes, origin and order of sites.", "The shifts of the crystal's sites run from the reference to the crystal, and are measured from the mean of the Se atoms.", "The reference is the top of the path. Another route could be easier.", "The ideal field comes from the path's steepest slope of the energy against the polarisation, with the whole crystal turning over at once. Real crystals switch at far lower fields, by moving the walls between domains, if they don't break down first.", "References were sought only in the crystal's primitive cell. An antipolar order that needs a larger cell wasn't tried, and could lie far lower, even below the crystal."], "caution": "Some of these results are doubtful; see the notes after them.", "structure": {"cell": {"a": 4.203, "b": 4.056, "c": 5.879, "beta": 91.19}, "sites": [["Ca", "1a", 0, 0, 0], ["Ge", "1b", 0.4433, 0.5, 0.5369], ["Se", "1a", 0.0406, 0, 0.5036], ["Se", "1b", 0.4957, 0.5, 0.9758]], "relaxed_in": "r²SCAN+rVV10", "starting_structure": "a calculated one from the Alexandria database"}, "values": {"spontaneous_polarisation_μC_per_cm2": 40.0, "switching_barrier_upper_bound_meV_per_atom": 33.4, "polar_well_depth_upper_bound_meV_per_atom": 33.4, "ideal_switching_field_upper_bound_MV_per_cm": 9.2, "its_components_along_the_axes_μC_per_cm2": {"a": -30.3, "c": 25.5}, "quanta_between_branches_μC_per_cm2": {"a": 67.2, "c": 94.0}, "shifts_along_the_polarisation_Å": {"Ca": 0.1, "Ge": 0.42, "Se1": -0.02, "Se2": 0.02}, "reference_band_gap_eV": 0.53, "reference_energy_above_the_crystal_meV_per_atom": 33.4, "reference_structure": {"space_group": "P4/mmm", "cell": {"a": 4.078, "c": 5.779}, "sites": [["Ca", "1a", 0, 0, 0], ["Ge", "1d", 0.5, 0.5, 0.5], ["Se", "1b", 0, 0, 0.5], ["Se", "1c", 0.5, 0.5, 0]]}}, "ground_state": {"method": "r²SCAN+rVV10", "program": "dft", "energy_above_hull_meV_per_atom": 37, "magnetic_order": "none"}, "notes_on_the_results": {"notes": ["The path has a gap at every point that was calculated.", "The search went on to far references, which take a large shear, or a shift of over 1.2 Å for some atom or 0.56 Å as a root mean square, but any that DFT was given couldn't be relaxed, or changed too far as it relaxed.", "The remaining notes are on the crystal's structure and ground state.", "At its size, the gap in r²SCAN+rVV10 is typically 20 to 40% too narrow, by our tests, and can be under half the real one."]}, "run_times": {"this_property": ["r²SCAN+rVV10 relaxation, 4 runs (4 atoms): from 10 s (392 k-points, 4 steps) to 23 s (96 k-points, 14 steps) on 4 vCPUs (AMD EPYC), summing to 57 s.", "r²SCAN+rVV10 relaxation (4 atoms, 405 k-points, 4 steps): 10 s on 16 vCPUs (AMD EPYC).", "r²SCAN+rVV10 single point with band energies, 2 runs (4 atoms, 96 k-points): 6 s (bands at 29 k-points) and 10 s (bands at 79 k-points) on 4 vCPUs (AMD EPYC).", "r²SCAN+rVV10 single point with Berry-phase polarisation (4 atoms, 1,296 k-points): 13 s on 4 vCPUs (AMD EPYC).", "r²SCAN+rVV10 single point with Berry-phase polarisation, 4 runs (4 atoms, 1,296 k-points): 11 to 13 s each on 16 vCPUs (AMD EPYC), summing to 48 s.", "Together these used 21 vCPU-minutes."]}}